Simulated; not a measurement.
{"formula": "BaIn7Sn5", "space_group": "Imm2", "property": "plasma frequency and Fermi velocity", "method": {"name": "r²SCAN", "program": "The DFT code and BoltzTraP2 26.3.1", "known_error": "In our tests on 28 metals, its plasma frequencies missed the measured ones by 13% in the median and were mostly too high, most of all in the magnets Fe and FeSn, at 1.7 and 2.6 times the measured."}, "notes": ["BoltzTraP2 interpolated the bands from 1718 irreducible k-points. The sums over the Fermi surface are at 300 K, without spin–orbit coupling. The plasma frequency is Drude's, unscreened. All electrons are taken to have one mean free path λ, which isn't calculated. Correlations that make electrons heavier are left out.", "The remaining notes are on the crystal's structure and ground state.", "r²SCAN puts grey tin, the reference for Sn, about 0.1 eV per atom too far below white tin, the metal (against the real difference in Mehl et al., arXiv:2010.07168). So a metal's formation energy can be about 0.1 eV too high for each Sn atom, as our fit to measured intermetallics also finds, with a wide scatter. That changes its energy above the hull only where elemental Sn is a competing phase."], "structure": {"cell": {"a": 6.953, "b": 10.403, "c": 10.513}, "sites": [["Ba", "2a", 0, 0, 0], ["In", "2a", 0, 0, 0.357], ["In", "2a", 0, 0, 0.6499], ["In", "2b", 0, 0.5, 0.7285], ["In", "4d", 0, 0.277, 0.5125], ["In", "4d", 0, 0.3543, 1.0106], ["Sn", "2b", 0, 0.5, 0.3175], ["Sn", "8e", 0.2437, 0.2509, 0.2562]], "relaxed_in": "r²SCAN", "starting_structure": "a calculated one from the Alexandria database"}, "values": {"plasma_frequency_eV": 4.39, "rms_fermi_velocity_1e5_m_per_s": 6.75, "resistivity_times_mean_free_path_1e-16_ohm_m2": 19.0, "lowest_plasma_frequency_eV": 3.85, "highest_plasma_frequency_eV": 4.81, "resistivity_times_mean_free_path_along_best_axis_1e-16_ohm_m2": 16.3, "resistivity_times_mean_free_path_along_worst_axis_1e-16_ohm_m2": 24.3}, "ground_state": {"method": "r²SCAN", "program": "dft", "energy_above_hull_meV_per_atom": 140, "magnetic_order": "none"}, "notes_on_the_results": {"notes": ["The plasma frequency is 4.81 eV along b, 4.47 along c and 3.85 along a, with a root mean square of 4.39. On their own k-mesh, these sums have 0.47 states per eV and atom at the Fermi level.", "The resistivity times λ is 16.3 × 10⁻¹⁶ Ω m² along b, 18.2 along c and 24.3 along a, with a harmonic mean of 19.0."]}, "run_times": {"this_property": ["r²SCAN single point with band energies, 9 runs (13 atoms, 144 k-points): from 11 s (bands at 51 k-points) to 3.9 min (bands at 1,718 k-points) on 16 vCPUs, summing to 12 min.", "BoltzTraP2, band interpolation and Boltzmann transport, 5 runs (13 atoms, 8 bands): from 4 s (51 irreducible k-points) to 26 s (1,718 irreducible k-points) on 4 vCPUs (AMD EPYC), summing to 63 s.", "Together these used 3.3 vCPU-hours."]}}